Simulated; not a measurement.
{"formula": "MnCr2S4", "space_group": "Fd-3m", "property": "magnetic ordering temperature, exchange couplings and magnons", "method": {"name": "r²SCAN fit to collinear orders' energies, with a classical Monte Carlo", "program": "The DFT code and UppASD 6.0.2", "known_error": "On insulators in our tests, it came within a quarter of the measured ordering temperature for 8 of 17, and was mostly too high."}, "notes": ["These values belong to the calculated collinear order, which may well not be the real one, and another order would have others.", "The couplings are from the energies of collinear orders, with the relaxed crystal held. 17 runs were made, in cells of up to 28 atoms. The k-meshes have 25 to 64 points.", "The model leaves out anisotropy, which can hold a collinear order against a small gain.", "The Curie–Weiss temperature is much rougher than an ordering temperature, and can have the wrong sign where couplings compete.", "A coupling's neighbours are the number of such pairs that an atom of its first site has, on average.", "For Cr, Mn, Fe and Ni, r²SCAN's couplings are about 1.2 to 2.2 times too strong (judging by Alaei et al., arXiv:2504.15764). Classical spins order too low, which partly hides that in the temperature.", "The remaining notes are on the crystal's structure and ground state.", "r²SCAN can choose the wrong magnetic order, or give one to a crystal that really has none."], "caution": "Some of these results are doubtful; see the notes after them.", "structure": {"origin_choice": 2, "cell": {"a": 10.105}, "sites": [["Mn", "8a", 0.125, 0.125, 0.125], ["Cr", "16d", 0.5, 0.5, 0.5], ["S", "32e", 0.2612, 0.2612, 0.2612]], "relaxed_in": "r²SCAN", "starting_structure": "a measured one from the Crystallography Open Database"}, "values": {"curie_temperature_K": null, "mean_field_temperature_K": 147, "curie_weiss_temperature_K": 37, "model_keeps_the_order": false, "magnon_bandwidth_meV": null, "mean_spins_with_what_they_induce_μB": {"Mn": 5.0, "Cr": 3.0}, "chief_couplings": [{"pair": "Cr–Cr", "distance_Å": 3.57, "neighbours": 6, "spins": "parallel", "J_meV": 8.5}, {"pair": "Cr–Cr", "distance_Å": 7.15, "neighbours": 6, "spins": "parallel", "J_meV": -2.2}, {"pair": "Mn–Mn", "distance_Å": 4.38, "neighbours": 4, "spins": "opposed", "J_meV": -4.0}, {"pair": "Mn–Cr", "distance_Å": 6.56, "neighbours": 4, "spins": "half opposed", "J_meV": 1.1}]}, "measured": ["The measured magnetic order is ferrimagnetic, in a Yafet-Kittel pattern, at low temperature (quoted by Miyata et al., arXiv:1911.12103, 2019).", "The measured Curie temperature is about 65 K, on a single crystal (quoted by Yamamoto et al., arXiv:2008.13285, 2020).", "A real order can be non-collinear, or repeat over a longer distance than any of the few arrangements that are calculated.", "Measured: Curie-Weiss temperature -10 K (fit above 300 K).", "Measured: Curie-Weiss temperature -27 K (spinel, inverse susceptibility extrapolation).", "Measured: Curie-Weiss temperature -27 K (spinel, linear extrapolation of inverse susceptibility up to 800 K)."], "ground_state": {"method": "r²SCAN", "program": "dft", "energy_above_hull_meV_per_atom": 0, "magnetic_order": "ferrimagnetic"}, "notes_on_the_results": {"notes": ["They are fitted to E = −Σ J e·e over pairs of unit vectors, so a positive J favours parallel spins. There are 9 couplings, out to 7.1 Å, which take in those of longer bonds. Of the couplings, 5 are too small to tell from none, and taken as none. The fit misses the energies by 0.91 meV per spin, where those energies span 29 meV per spin. With only 7 of the couplings it misses by 1.6, so the others may be standing in for something else, and the results are rough.", "All of one atom's couplings add up to: Mn +16.0, Cr +37.8 meV. In such a sum each counts as positive where it favours this order. In the model, parallel spins lie 3.9 meV per spin above this order, with the structure held.", "Cooled in UppASD, the model ends in a spiral or canted state, 0.10 meV per spin below this order. That gain is 0.6% of the cooled state's energy. In that state the Mn–Cr pairs at 6.56 Å that are opposed in this order have a mean cosine of +0.14, and the Mn–Cr pairs at 6.56 Å that are parallel in this order have a mean cosine of +0.14. The gain is under twice what the fit misses its own energies by, so it doesn't show which state is really lower.", "In a classical Monte Carlo (UppASD) the cooled state orders at 47 K, against 147 K in mean field. Since that state isn't the collinear order that was calculated, only the mean-field figure, which is nearly the same for both, is given as a value. The order's stiffness depends on distant couplings, which stand in for all longer ones, so the Monte Carlo's figure is rough. In a ferrimagnet the Curie–Weiss temperature describes only the susceptibility far above the transition, and says little about the transition itself.", "With the same couplings, quantum spins that all had one S would have mean-field and Curie–Weiss temperatures (S + 1)/S times as large as these classical ones. But the model's moments differ in size, and if the real spins do too, no such factor holds.", "The remaining notes are on the crystal's structure and ground state.", "Without a U, the gap in r²SCAN of a compound with moments on an open d shell can be several times too narrow."]}, "run_times": {"this_property": ["r²SCAN single point, 12 runs (spin-polarised): from 11 s (14 atoms, 4×4×4 k-mesh) to 2.7 min (28 atoms, 36 k-points) on 4 vCPUs, summing to 10 min.", "r²SCAN single point, 5 runs (28 atoms, spin-polarised): from 41 s to 85 s (both of those: 36 k-points) on 16 vCPUs (AMD EPYC), summing to 5.5 min.", "UppASD, classical Heisenberg Monte Carlo temperature scan with the model's ground state (6 spins and 36 couplings per cell, supercells of some thousands of spins): 33 s on 16 vCPUs (Intel Xeon).", "Together these used 2.3 vCPU-hours."]}}